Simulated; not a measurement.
{"formula": "RuP2", "space_group": "Pnnm", "property": "infrared spectrum", "method": {"name": "r²SCAN, from the harmonic vibrations at Γ and the Born charges", "program": "dft", "known_error": "In our tests of r²SCAN on 200 measured infrared and Raman lines of 41 crystals, half of the frequencies were within 1.6% and nine in ten within 7%, soft ones worst, but no intensity was compared with a measurement."}, "notes": ["By symmetry, the optical modes are 2Ag + 2B1g + B2g + B3g, seen in Raman spectra alone; B1u + 3B2u + 3B3u, seen in infrared spectra alone; and 2Au, seen in neither.", "The lines are at their harmonic, transverse frequencies. Stability away from Γ wasn't calculated. Intensities are areas, averaged over directions and for a mole of the formula as it's written. A relative one has the largest as 100, and is null where symmetry forbids the line. Brackets give the direction of the field that is absorbed. Only the main shares of the kinetic energy are given. A line with no motion named may still stretch bonds."], "values": {"infrared_active_lines": 7, "strongest_line_cm-1": 271, "its_intensity_km_per_mol": 1128, "total_intensity_km_per_mol": 2657, "highest_polar_longitudinal_frequency_cm-1": 426, "lines": [{"frequency_cm-1": 198, "symmetry": "Au", "relative_intensity": null, "raman_active": false, "kinetic_energy": "Ru 97%"}, {"frequency_cm-1": 211, "symmetry": "B2u (∥ b)", "relative_intensity": 0, "raman_active": false, "kinetic_energy": "Ru 79%, P 21%"}, {"frequency_cm-1": 224, "symmetry": "Au", "relative_intensity": null, "raman_active": false, "kinetic_energy": "P 97%"}, {"frequency_cm-1": 225, "symmetry": "B3u (∥ a)", "relative_intensity": 0, "raman_active": false, "kinetic_energy": "Ru 98%"}, {"frequency_cm-1": 266, "symmetry": "B2g", "relative_intensity": null, "raman_active": true, "kinetic_energy": "P 100%"}, {"frequency_cm-1": 271, "symmetry": "B1u (∥ c)", "relative_intensity": 100, "raman_active": false, "kinetic_energy": "P 62%, Ru 38%"}, {"frequency_cm-1": 277, "symmetry": "B3g", "relative_intensity": null, "raman_active": true, "kinetic_energy": "P 100%"}, {"frequency_cm-1": 287, "symmetry": "B2u (∥ b)", "relative_intensity": 20, "raman_active": false, "kinetic_energy": "P 73%, Ru 27%"}, {"frequency_cm-1": 298, "symmetry": "B3u (∥ a)", "relative_intensity": 18, "raman_active": false, "kinetic_energy": "P 87%"}, {"frequency_cm-1": 360, "symmetry": "B3u (∥ a)", "relative_intensity": 61, "raman_active": false, "kinetic_energy": "P 73%, Ru 27%", "motion": "stretches Ru–P"}, {"frequency_cm-1": 368, "symmetry": "B2u (∥ b)", "relative_intensity": 36, "raman_active": false, "kinetic_energy": "P 68%, Ru 32%", "motion": "stretches Ru–P"}, {"frequency_cm-1": 423, "symmetry": "Ag", "relative_intensity": null, "raman_active": true, "kinetic_energy": "P 100%", "motion": "stretches Ru–P"}, {"frequency_cm-1": 445, "symmetry": "Ag", "relative_intensity": null, "raman_active": true, "kinetic_energy": "P 100%", "motion": "stretches P–P"}, {"frequency_cm-1": 488, "symmetry": "B1g", "relative_intensity": null, "raman_active": true, "kinetic_energy": "P 100%", "motion": "stretches P–P"}, {"frequency_cm-1": 507, "symmetry": "B1g", "relative_intensity": null, "raman_active": true, "kinetic_energy": "P 100%", "motion": "stretches Ru–P"}]}, "structure": {"cell": {"a": 5.116, "b": 5.902, "c": 2.896}, "sites": [["Ru", "2a", 0, 0, 0], ["P", "4g", 0.1628, 0.3736, 0]], "relaxed_in": "r²SCAN", "starting_structure": "a measured one from the Crystallography Open Database"}, "ground_state": {"method": "r²SCAN", "program": "dft", "energy_above_hull_meV_per_atom": 0, "magnetic_order": "none"}, "notes_on_the_results": {"notes": ["The Born charges, as means over directions and each element's atoms, are −5.84 for Ru and 2.92 for P.", "The remaining notes are on the crystal's structure and ground state.", "At its size, the gap in r²SCAN is typically 20 to 40% too narrow, by our tests, and can be under half the real one."]}, "run_times": {"this_property": ["r²SCAN DFPT Γ-point phonons, permittivity and Born charges with their ground state (6 atoms, 270 k-points, further k-points of its own for the field's response): 18 s on 16 vCPUs (AMD EPYC)."]}}